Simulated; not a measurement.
{"step": "CH3NCH* → CH2NCH* + H*", "face": "HfN(100)", "about": "Part of a network of reactions for the thermal atomic layer deposition of HfN on itself. The slab was cut from the crystal at rev-vdW-DF2's lattice (a = 4.529 Å), and is 6.9 Å thick, with its lowest 50% of atoms held and Hf and N outermost. In rev-vdW-DF2 it had the lowest surface energy of 6 endings with the film's own formula, of 6 low-index faces that aren't polar, each in its smallest cell. In rev-vdW-DF2's tests of this slab with Cl, CO and an adatom, a finer k-mesh than the energies' moved an energy of adsorption by up to 0.02 eV (1.1%), a wider cell (where the site was the same) by 0.01 eV (0.6%), and more held layers by 0.07 eV (3.0%), where the percentages are of those energies' mean size. Its low work function can bring the program's warning of density in the vacuum, but 7.5 Å more vacuum moved the energies of NH₃, NH₂ and Br by at most 0.001 eV (0.1% of their binding). Vibrations are taken on a rigid slab, so by the reduced mass the stretch of a bond to one of its N, other than H's, can be a quarter or more too low.", "method": "Plane-wave PAW DFT in our DFT code. rev-vdW-DF2 made the structures and vibrations, from starts that learned potentials proposed, and r²SCAN+rVV10, optB88-vdW and RPBE are single points on those structures. optB88-vdW is close kin to rev-vdW-DF2, so their agreement shows little, and RPBE has no dispersion, so it binds large fragments too weakly. A star marks what is adsorbed. Each fragment is alone in its cell on a clean face, where a film that grows is crowded and rough. Energies are electronic, with no zero-point energy unless they say so. The slab is Hf40N40, with its lowest 40 atoms held, in a cell of 1.03 nm² by 25 Å, with a dipole correction. Its k-mesh is 2×2 shifted for structures and 3×3 for energies, which are extrapolated from a Gaussian smearing of 0.2 eV. Each energy had a search for lower electronic states. rev-vdW-DF2's also tested for a magnet, and the other methods have spin only where it found one. Wavenumbers are with the slab held still, so by the reduced mass the stretch of a bond to one of its atoms is too low, by up to about half where that atom is much the lighter. Reactants and products are each at their lowest found, and apart, from runs that aren't among those timed here. Atoms count as bonded within 1.22 times the sum of their covalent radii plus 0.1 Å, and hollows of different stacking aren't told apart.", "search": "The learned potential PET-MAD began 18 scans and 40 guesses with the bonds half made, and refined the lowest, which it also tried at 24 other places. Another learned potential climbed from 32 copies of the lowest tops. DFT tried 2 of the lowest paths, and a lower one may exist. Moves between sites and conformers are taken to be faster than the step. One calculator jumped between all these structures, which is the likely cause of any warning on its trajectory's energy.", "known_errors": ["Against 15 barriers of small molecules on Ru, Rh, Ir and NiAl, derived from measurements (three are those of functionals that match molecular beams, one of them RPBE), the mean absolute error was 0.41 eV (46% of the mean size) in rev-vdW-DF2, 0.50 (55%) in r²SCAN+rVV10, 0.35 (39%) in optB88-vdW and 0.16 (18%) in RPBE. On average rev-vdW-DF2 put the 7 from the gas 0.56 eV (77%) too low, the 5 splittings on the surface 0.29 eV (31%) too low and the 3 recombinations 0.28 eV (22%) too high. In rev-vdW-DF2, 29 differences between them of over 0.2 eV (0.87 on average) were 58% off, and 86% had the right sign. So rev-vdW-DF2 missed our pass mark (0.2 eV and 25%, with differences under 50% off and 85% right in sign). RPBE met it. Trends between faces are barely tested. No measured case had a halogen, a precursor or a large ligand, or was on Mo or a silicide.", "A random 162 steps were searched again on PET-MAD alone, about three times as hard and from another seed. In rev-vdW-DF2 its top was over 0.1 eV lower (about 14% of a typical barrier) in 24, and that much higher in 11. Only 10 of the lower ones were converged saddles that lead to the products, and those were at most 0.5 eV lower.", "As a test of the program alone, VASP made r²SCAN+rVV10 single points on the same structures for 1099 steps of smaller fragments without spin. Its barriers differed from our DFT code's by a mean 0.004 eV (0.6% of their mean size), and by at most 0.03."], "outcome": "The top is a saddle that was converged on DFT's forces, with a negative curvature along its mode. DFT relaxations from its two sides gave the structures before and after it. Those could stop at 0.05 eV/Å, so either may be a shelf and no true minimum.", "top_above_the_reactants_eV": {"rev-vdW-DF2": 1.24, "r²SCAN+rVV10": 1.16, "optB88-vdW": 1.17, "RPBE": 1.39, "range": "0.23 eV, 19% of their mean size (0.08 eV without RPBE)"}, "reaction_energy_eV": {"rev-vdW-DF2": 0.57, "r²SCAN+rVV10": 0.29, "optB88-vdW": 0.43, "RPBE": 0.64, "range": "0.35 eV, 73% of their mean size (0.28 eV without RPBE)", "signs": "agree"}, "rates": {"about": "By transition-state theory, at kT/h over the highest in free energy of the top and the two sides, with no tunnelling, diffusion or count of equivalent paths. Where two fragments meet, a constant is per site, and is to be multiplied by both coverages. The adsorbate's atoms vibrate harmonically on a rigid slab, with imaginary modes and those under 50 cm⁻¹ raised to that, which understates the entropy of what is loosely bound.", "°C": [200, 300, 400], "forward": {"rev-vdW-DF2_zero_point_change_to_the_top_eV": -0.19, "rev-vdW-DF2_prefactor_over_the_top_at_300_°C_per_s": "2.0e+12", "log10_rate_constant_per_s": {"rev-vdW-DF2": [1.1, 3.1, 4.6], "r²SCAN+rVV10": [1.9, 3.8, 5.1], "optB88-vdW": [1.9, 3.7, 5.1], "RPBE": [-0.5, 1.8, 3.4], "range": [2.4, 2.0, 1.7], "range_without_RPBE": [0.8, 0.7, 0.5]}}, "backward": {"rev-vdW-DF2_zero_point_change_to_the_top_eV": -0.01, "rev-vdW-DF2_prefactor_over_the_top_at_300_°C_per_s": "8.6e+12", "log10_rate_constant_per_s": {"rev-vdW-DF2": [5.9, 7.2, 8.1], "r²SCAN+rVV10": [3.7, 5.4, 6.5], "optB88-vdW": [5.1, 6.5, 7.5], "RPBE": [5.1, 6.5, 7.4], "range": [2.2, 1.8, 1.6], "range_without_RPBE": [2.2, 1.8, 1.6]}}}, "in_rev-vdW-DF2": {"apart": {"CH3NCH*": "C to 1 Hf; N to 1 Hf", "CH2NCH*": "C to 1 Hf (×2); N to 1 Hf", "H*": "H to 1 Hf"}, "along_the_path": {"before": {"eV_against_the_top_on_the_structures_mesh": -1.2, "parting_C4–H6_Å": 1.1, "bonded": "C to 1 Hf; N to 1 Hf"}, "top": {"eV_against_the_top_on_the_structures_mesh": 0.0, "parting_C4–H6_Å": 1.83, "bonded": "C to 1 Hf; N to 1 Hf; H to 1 Hf"}, "after": {"eV_against_the_top_on_the_structures_mesh": -0.3, "parting_C4–H6_Å": 3.8, "bonded": "C to 1 Hf; N to 1 Hf; H to 1 Hf"}}, "at_the_top": {"bonds_to_the_slab_Å": {"C1–Hf(s)": [2.22], "N3–Hf(s)": [2.28], "H6–Hf(s)": [2.01]}, "own_bonds_Å": {"C1–H2": 1.11, "C1–N3": 1.38, "N3–C4": 1.34, "C4–H5": 1.1, "C4–H7": 1.09}, "bader_charge_e": -1.32, "bader_charges_e": {"C1": -0.12, "H2": -0.03, "N3": -1.27, "C4": 0.48, "H5": 0.04, "H6": -0.43, "H7": 0.02}, "work_function_eV": {"clean": 2.87, "with_it": 3.33}, "d_band_centre_of_the_bonded_atoms_when_clean_eV": 1.44, "largest_move_of_a_slab_atom_Å": 0.26, "wavenumbers_cm-1": "676i 141 174 227 247 387 407 467 601 658 799 908 1019 1150 1222 1258 1328 1456 2870 2981 3087", "structure_Å": "C1 0.00 0.00 2.13; H2 0.25 0.50 3.09; N3 0.50 -1.29 2.06; C4 1.55 -1.68 2.81; H5 1.85 -1.08 3.68; H6 3.13 -1.22 2.02; H7 1.82 -2.74 2.81; Hf(s) -0.56 0.75 0.12; Hf(s) 0.44 -2.27 0.00; Hf(s) 3.49 -1.27 0.04"}}, "run_times": ["a search for a fragment's poses with the learned potential PET-MAD (87 atoms): 504 s on 16 vCPUs (AMD EPYC).", "a search for a step's saddles with the learned potential PET-MAD (87 atoms): 392 s on 16 vCPUs (AMD EPYC).", "rev-vdW-DF2 search for a saddle and its ends in our DFT code, with the learned potential PET-MAD choosing the steps (87 atoms): 1,127 s on 16 vCPUs (AMD EPYC).", "rev-vdW-DF2 relaxation of a slab in our DFT code (80 atoms): 41 s on 16 vCPUs (AMD EPYC).", "rev-vdW-DF2 single point on a slab in our DFT code, with a search for lower electronic states, 3 runs (80 to 87 atoms): 50 to 641 s each on 16 vCPUs (AMD EPYC, Intel Xeon).", "r²SCAN+rVV10 single point on a slab in our DFT code, with a search for lower electronic states, 2 runs (80 to 87 atoms): 185 to 249 s each on 16 vCPUs (AMD EPYC).", "optB88-vdW single point on a slab in our DFT code, with a search for lower electronic states, 2 runs (80 to 87 atoms): 68 to 85 s each on 16 vCPUs (AMD EPYC).", "RPBE single point on a slab in our DFT code, with a search for lower electronic states, 2 runs (80 to 87 atoms): 60 to 106 s each on 16 vCPUs (AMD EPYC).", "searches for saddles and their ends with a learned potential, and not DFT (87 atoms): 25 s on one shared H100.", "rev-vdW-DF2 force constants of an adsorbate by finite differences in our DFT code, 2 runs (87 atoms): 491 to 1,026 s each on 16 vCPUs (AMD EPYC, Intel Xeon)."]}